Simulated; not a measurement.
{"formula": "Ba5NiAu", "space_group": "C2/c", "property": "Bader charges", "method": {"name": "r²SCAN, with Bader's analysis of the density", "program": "our DFT code", "known_error": "In our tests on over 100 crystals, our DFT code's and VASP's mean charges of an element differed by 0.01 e in the median, and by about 0.3 e at most, in perchlorates, where our DFT code's match a calculation with all the electrons."}, "notes": ["Sites are numbered by element in the order of the structure's list, and are given only where an element's atoms differ by 0.05 e or more.", "A Bader charge is not an oxidation state: in a salt it's usually smaller, and in an alloy it also counts how the atoms share the space.", "Our own script averages the atoms' charges, and gives any maximum of the density on a bond between two like atoms of a non-metal or metalloid to those atoms.", "Electrons between the atoms, as in an electride, count as an atom's unless the density has a maximum there.", "The values leave out spin–orbit coupling."], "caution": "The crystal's structure or ground state is in some doubt; see the notes after the results.", "structure": {"cell": {"a": 12.004, "b": 10.176, "c": 11.783, "beta": 109.15}, "sites": [["Ba", "4e", 0, 0.7344, 0.25], ["Ba", "8f", 0.1076, 0.3143, 0.1473], ["Ba", "8f", 0.1888, 0.0324, 0.5104], ["Ni", "4c", 0.25, 0.25, 0], ["Au", "4e", 0, 0.0547, 0.25]], "relaxed_in": "r²SCAN", "starting_structure": "a calculated one from the Alexandria database"}, "values": {"mean_charges_e": {"Ba": 0.68, "Ni": -1.65, "Au": -1.77}, "charges_of_unlike_sites_e": {"Ba1": 0.86, "Ba2": 0.59, "Ba3": 0.7}, "mean_basin_volumes_Å3": {"Ba": 48.9, "Ni": 40.7, "Au": 54.8}}, "ground_state": {"method": "r²SCAN", "program": "our DFT code", "energy_above_hull_meV_per_atom": 105, "magnetic_order": "ferromagnetic", "kind_of_order_is_decided_in_this_method": false}, "notes_on_the_results": {"notes": ["The remaining notes are on the crystal's structure and ground state.", "The magnetic order is undecided, since a rougher run with opposed spins, which are slight within the atomic spheres, ended near or below parallel spins and wasn't followed up. DFT often gives a metal weak moments that the real one lacks, so this one's may not be real."]}, "run_times": {"this_property": ["Our DFT code, r²SCAN single point with Bader charges, 2 runs (14 atoms, 147 k-points, spin-polarised): 88 s to 4.0 min each on 16 vCPUs (AMD EPYC)."]}}